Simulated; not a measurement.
{"series": "A free film of hexagonal (P-3m1) La2O3 with (0001) faces, 4 layers of cations thick, in a 2×2 cell, at its crystal's own lattice, with n × (NH3 taken up) on each face of the cell", "what_changes": "the number n", "about": "These values are gathered from the members' own records, and the series may have further members that aren't given here. A pair of members is compared in the methods that have both. The methods disagree on it if two put it in opposite orders, each by more than any stated margin, and it's otherwise too close to tell if one is within that margin. Signs are counted likewise. A percentage is null where the mean size is within the margin. Agreement between methods doesn't show that they're right.", "quantities": [{"quantity": "the mean surface energy of its two faces, against free NH3 at 0 K, in J/m²", "methods_and_checks": ["Single points, in VASP unless another code is named, on r²SCAN+rVV10 structures that the learned potential PET-MAD searched, at 0 K with static nuclei. One-shot HSE06 is HSE06's energy and levels on r²SCAN+rVV10's orbitals, without self-consistency. r²SCAN+rVV10's adsorption energies of water, with no vibrations, against 10 heats measured on oxides' powders: 39% off on average (our mark is 25%), and 10 are too large in size; the changes between them are 59% off (mark 50%), and 26 of 33 go the right way. This missed our marks. r²SCAN+rVV10's adsorption energies of water and ammonia, with no vibrations, against 6 from thermal desorption off single faces of TiO2 and MgO: 24% off on average (our mark is 25%), and 5 are too large in size; the changes between them are 40% off (mark 50%), and 6 of 6 go the right way. This met our marks. r²SCAN+rVV10's surface energies with water, against 7 measured on powders: 62% off on average (our mark is 25%), and 0 are too large in size; the changes between them are 92% off (mark 50%), and 13 of 17 go the right way. This missed our marks. A search with twice the effort, from another seed, found a lower form, by over 0.02 J/m², in 3 of 34 films with an ending or moved ions that keep their phase. The largest gain was 0.09 J/m², or 8% of their mean surface energy. The records give the forms so found, but a film with no such start may have missed as much."], "members": [{"member": "n = 1", "r²SCAN+rVV10": 0.781, "r²SCAN": 0.631, "PBEsol": 0.633, "LDA": 0.744, "one-shot HSE06": 0.587, "HSE06": 0.588}, {"member": "n = 3", "note": "The first empty level of the film lies so near the vacuum's that it may be a state of the vacuum.", "r²SCAN+rVV10": 0.405, "r²SCAN": 0.34, "PBEsol": 0.309, "LDA": 0.233, "one-shot HSE06": 0.367}], "agreement": {"margin": 0.02, "all methods": {"on_each_member's_sign": {"agree": 2, "disagree": 0}, "on_each_pair's_order": {"agree": 1, "disagree": 0}}, "r²SCAN against r²SCAN+rVV10": {"on_each_member's_sign": {"agree": 2, "disagree": 0}, "on_each_pair's_order": {"agree": 1, "disagree": 0}, "mean_difference": -0.108, "mean_absolute_difference_as_percent_of_the_mean_size": 18.1, "mean_absolute_difference_in_changes_between_members_as_percent_of_their_mean_size": 22.6}, "PBEsol against r²SCAN+rVV10": {"on_each_member's_sign": {"agree": 2, "disagree": 0}, "on_each_pair's_order": {"agree": 1, "disagree": 0}, "mean_difference": -0.122, "mean_absolute_difference_as_percent_of_the_mean_size": 20.6, "mean_absolute_difference_in_changes_between_members_as_percent_of_their_mean_size": 13.8}, "LDA against r²SCAN+rVV10": {"on_each_member's_sign": {"agree": 2, "disagree": 0}, "on_each_pair's_order": {"agree": 1, "disagree": 0}, "mean_difference": -0.105, "mean_absolute_difference_as_percent_of_the_mean_size": 17.6, "mean_absolute_difference_in_changes_between_members_as_percent_of_their_mean_size": 35.9}, "one-shot HSE06 against r²SCAN+rVV10": {"on_each_member's_sign": {"agree": 2, "disagree": 0}, "on_each_pair's_order": {"agree": 1, "disagree": 0}, "mean_difference": -0.116, "mean_absolute_difference_as_percent_of_the_mean_size": 19.6, "mean_absolute_difference_in_changes_between_members_as_percent_of_their_mean_size": 41.5}}}, {"quantity": "the film's energy over the compound's usual crystal, against free NH3 at 0 K, in meV per cation", "methods_and_checks": ["Single points, in VASP unless another code is named, on r²SCAN+rVV10 structures that the learned potential PET-MAD searched, at 0 K with static nuclei. One-shot HSE06 is HSE06's energy and levels on r²SCAN+rVV10's orbitals, without self-consistency. r²SCAN+rVV10's adsorption energies of water, with no vibrations, against 10 heats measured on oxides' powders: 39% off on average (our mark is 25%), and 10 are too large in size; the changes between them are 59% off (mark 50%), and 26 of 33 go the right way. This missed our marks. r²SCAN+rVV10's adsorption energies of water and ammonia, with no vibrations, against 6 from thermal desorption off single faces of TiO2 and MgO: 24% off on average (our mark is 25%), and 5 are too large in size; the changes between them are 40% off (mark 50%), and 6 of 6 go the right way. This met our marks. r²SCAN+rVV10's surface energies with water, against 7 measured on powders: 62% off on average (our mark is 25%), and 0 are too large in size; the changes between them are 92% off (mark 50%), and 13 of 17 go the right way. This missed our marks. A search with twice the effort, from another seed, found a lower form, by over 0.02 J/m², in 3 of 34 films with an ending or moved ions that keep their phase. The largest gain was 0.09 J/m², or 8% of their mean surface energy. The records give the forms so found, but a film with no such start may have missed as much."], "members": [{"member": "n = 1", "r²SCAN+rVV10": 325.6, "r²SCAN": 263.3, "PBEsol": 263.8, "LDA": 310.0, "one-shot HSE06": 244.8, "HSE06": 245.1}, {"member": "n = 3", "note": "The first empty level of the film lies so near the vacuum's that it may be a state of the vacuum.", "r²SCAN+rVV10": 168.7, "r²SCAN": 141.9, "PBEsol": 128.9, "LDA": 97.1, "one-shot HSE06": 152.9}], "agreement": {"margin": 3.0, "all methods": {"on_each_member's_sign": {"agree": 2, "disagree": 0}, "on_each_pair's_order": {"agree": 1, "disagree": 0}}, "r²SCAN against r²SCAN+rVV10": {"on_each_member's_sign": {"agree": 2, "disagree": 0}, "on_each_pair's_order": {"agree": 1, "disagree": 0}, "mean_difference": -44.5, "mean_absolute_difference_as_percent_of_the_mean_size": 18.0, "mean_absolute_difference_in_changes_between_members_as_percent_of_their_mean_size": 22.6}, "PBEsol against r²SCAN+rVV10": {"on_each_member's_sign": {"agree": 2, "disagree": 0}, "on_each_pair's_order": {"agree": 1, "disagree": 0}, "mean_difference": -50.8, "mean_absolute_difference_as_percent_of_the_mean_size": 20.6, "mean_absolute_difference_in_changes_between_members_as_percent_of_their_mean_size": 14.0}, "LDA against r²SCAN+rVV10": {"on_each_member's_sign": {"agree": 2, "disagree": 0}, "on_each_pair's_order": {"agree": 1, "disagree": 0}, "mean_difference": -43.6, "mean_absolute_difference_as_percent_of_the_mean_size": 17.6, "mean_absolute_difference_in_changes_between_members_as_percent_of_their_mean_size": 35.7}, "one-shot HSE06 against r²SCAN+rVV10": {"on_each_member's_sign": {"agree": 2, "disagree": 0}, "on_each_pair's_order": {"agree": 1, "disagree": 0}, "mean_difference": -48.3, "mean_absolute_difference_as_percent_of_the_mean_size": 19.5, "mean_absolute_difference_in_changes_between_members_as_percent_of_their_mean_size": 41.4}}}, {"quantity": "the film's gap, in eV", "methods_and_checks": ["Single points, in VASP unless another code is named, on r²SCAN+rVV10 structures that the learned potential PET-MAD searched, at 0 K with static nuclei. One-shot HSE06 is HSE06's energy and levels on r²SCAN+rVV10's orbitals, without self-consistency. The crystals' ionisation energies in HSE06, one-shot or self-consistent, against 9 from photoemission on oxides and GaN: 7% off on average (our mark is 10%), and 3 are too large in size; the changes between them are 71% off (mark 50%), and 24 of 27 go the right way. This missed our marks. A search with twice the effort, from another seed, found a lower form, by over 0.02 J/m², in 3 of 34 films with an ending or moved ions that keep their phase. The largest gain was 0.09 J/m², or 8% of their mean surface energy. The records give the forms so found, but a film with no such start may have missed as much. With hydrogen on the faces, the levels depend on which of several nearly tied arrangements is lowest. In 33 of our first 94 watered films with several forms, those within 0.1 eV of each other differed by over 0.5 eV in the vacuum's step, and by up to 1.9 eV, or 30% of an ionisation energy. One-shot gaps are wider than self-consistent ones by 10% in TiO2, 32% in CeO2, and within 5% of them in our other compounds that had both."], "members": [{"member": "n = 1", "r²SCAN+rVV10": 3.95, "one-shot HSE06": 4.64, "HSE06": 4.51}, {"member": "n = 3", "note": "The first empty level of the film lies so near the vacuum's that it may be a state of the vacuum.", "r²SCAN+rVV10": 3.48, "one-shot HSE06": 4.08}], "agreement": {"margin": 0.05, "all methods": {"on_each_member's_sign": {"agree": 2, "disagree": 0}, "on_each_pair's_order": {"agree": 1, "disagree": 0}}, "one-shot HSE06 against r²SCAN+rVV10": {"on_each_member's_sign": {"agree": 2, "disagree": 0}, "on_each_pair's_order": {"agree": 1, "disagree": 0}, "mean_difference": 0.645, "mean_absolute_difference_as_percent_of_the_mean_size": 17.4, "mean_absolute_difference_in_changes_between_members_as_percent_of_their_mean_size": 19.1}}}, {"quantity": "the crystal's ionisation energy through the film's faces, as their mean, in eV", "methods_and_checks": ["Single points, in VASP unless another code is named, on r²SCAN+rVV10 structures that the learned potential PET-MAD searched, at 0 K with static nuclei. One-shot HSE06 is HSE06's energy and levels on r²SCAN+rVV10's orbitals, without self-consistency. The crystals' ionisation energies in HSE06, one-shot or self-consistent, against 9 from photoemission on oxides and GaN: 7% off on average (our mark is 10%), and 3 are too large in size; the changes between them are 71% off (mark 50%), and 24 of 27 go the right way. This missed our marks. A search with twice the effort, from another seed, found a lower form, by over 0.02 J/m², in 3 of 34 films with an ending or moved ions that keep their phase. The largest gain was 0.09 J/m², or 8% of their mean surface energy. The records give the forms so found, but a film with no such start may have missed as much. With hydrogen on the faces, the levels depend on which of several nearly tied arrangements is lowest. In 33 of our first 94 watered films with several forms, those within 0.1 eV of each other differed by over 0.5 eV in the vacuum's step, and by up to 1.9 eV, or 30% of an ionisation energy. One-shot gaps are wider than self-consistent ones by 10% in TiO2, 32% in CeO2, and within 5% of them in our other compounds that had both."], "members": [{"member": "n = 1", "r²SCAN+rVV10": 4.57, "one-shot HSE06": 5.29, "HSE06": 5.19}, {"member": "n = 3", "note": "The first empty level of the film lies so near the vacuum's that it may be a state of the vacuum.", "r²SCAN+rVV10": 3.87, "one-shot HSE06": 4.59}], "agreement": {"margin": 0.05, "all methods": {"on_each_member's_sign": {"agree": 2, "disagree": 0}, "on_each_pair's_order": {"agree": 1, "disagree": 0}}, "one-shot HSE06 against r²SCAN+rVV10": {"on_each_member's_sign": {"agree": 2, "disagree": 0}, "on_each_pair's_order": {"agree": 1, "disagree": 0}, "mean_difference": 0.72, "mean_absolute_difference_as_percent_of_the_mean_size": 17.1, "mean_absolute_difference_in_changes_between_members_as_percent_of_their_mean_size": 0.0}}}, {"quantity": "the energy of the change from the bare film, against free NH3 at 0 K, in eV for each (NH3 taken up)", "methods_and_checks": ["Single points, in VASP unless another code is named, on r²SCAN+rVV10 structures that the learned potential PET-MAD searched, at 0 K with static nuclei. One-shot HSE06 is HSE06's energy and levels on r²SCAN+rVV10's orbitals, without self-consistency. r²SCAN+rVV10's adsorption energies of water, with no vibrations, against 10 heats measured on oxides' powders: 39% off on average (our mark is 25%), and 10 are too large in size; the changes between them are 59% off (mark 50%), and 26 of 33 go the right way. This missed our marks. r²SCAN+rVV10's adsorption energies of water and ammonia, with no vibrations, against 6 from thermal desorption off single faces of TiO2 and MgO: 24% off on average (our mark is 25%), and 5 are too large in size; the changes between them are 40% off (mark 50%), and 6 of 6 go the right way. This met our marks. r²SCAN+rVV10's surface energies with water, against 7 measured on powders: 62% off on average (our mark is 25%), and 0 are too large in size; the changes between them are 92% off (mark 50%), and 13 of 17 go the right way. This missed our marks. A search with twice the effort, from another seed, found a lower form, by over 0.02 J/m², in 3 of 34 films with an ending or moved ions that keep their phase. The largest gain was 0.09 J/m², or 8% of their mean surface energy. The records give the forms so found, but a film with no such start may have missed as much."], "members": [{"member": "n = 1", "r²SCAN+rVV10": -0.641, "r²SCAN": -0.533, "PBEsol": -0.538, "LDA": -0.743, "one-shot HSE06": -0.45, "HSE06": -0.456}, {"member": "n = 3", "note": "The first empty level of the film lies so near the vacuum's that it may be a state of the vacuum.", "r²SCAN+rVV10": -0.632, "r²SCAN": -0.501, "PBEsol": -0.539, "LDA": -0.815, "one-shot HSE06": -0.395}], "agreement": {"margin": 0.03, "all methods": {"on_each_member's_sign": {"agree": 2, "disagree": 0}, "on_each_pair's_order": {"agree": 0, "disagree": 1}}, "r²SCAN against r²SCAN+rVV10": {"on_each_member's_sign": {"agree": 2, "disagree": 0}, "on_each_pair's_order": {"agree": 0, "disagree": 0, "too_close_to_tell": 1}, "mean_difference": 0.119, "mean_absolute_difference_as_percent_of_the_mean_size": 18.8, "mean_absolute_difference_in_changes_between_members_as_percent_of_their_mean_size": null}, "PBEsol against r²SCAN+rVV10": {"on_each_member's_sign": {"agree": 2, "disagree": 0}, "on_each_pair's_order": {"agree": 0, "disagree": 0, "too_close_to_tell": 1}, "mean_difference": 0.098, "mean_absolute_difference_as_percent_of_the_mean_size": 15.4, "mean_absolute_difference_in_changes_between_members_as_percent_of_their_mean_size": null}, "LDA against r²SCAN+rVV10": {"on_each_member's_sign": {"agree": 2, "disagree": 0}, "on_each_pair's_order": {"agree": 0, "disagree": 0, "too_close_to_tell": 1}, "mean_difference": -0.142, "mean_absolute_difference_as_percent_of_the_mean_size": 22.4, "mean_absolute_difference_in_changes_between_members_as_percent_of_their_mean_size": null}, "one-shot HSE06 against r²SCAN+rVV10": {"on_each_member's_sign": {"agree": 2, "disagree": 0}, "on_each_pair's_order": {"agree": 0, "disagree": 0, "too_close_to_tell": 1}, "mean_difference": 0.214, "mean_absolute_difference_as_percent_of_the_mean_size": 33.6, "mean_absolute_difference_in_changes_between_members_as_percent_of_their_mean_size": null}}}, {"quantity": "the mean surface stress, in N/m", "methods_and_checks": ["Single points, in VASP unless another code is named, on r²SCAN+rVV10 structures that the learned potential PET-MAD searched, at 0 K with static nuclei. One-shot HSE06 is HSE06's energy and levels on r²SCAN+rVV10's orbitals, without self-consistency. It hasn't been checked against measurements. A search with twice the effort, from another seed, found a lower form, by over 0.02 J/m², in 3 of 34 films with an ending or moved ions that keep their phase. The largest gain was 0.09 J/m², or 8% of their mean surface energy. The records give the forms so found, but a film with no such start may have missed as much."], "members": [{"member": "n = 1", "r²SCAN+rVV10": 2.84}, {"member": "n = 3", "note": "The first empty level of the film lies so near the vacuum's that it may be a state of the vacuum.", "r²SCAN+rVV10": 1.71}]}]}